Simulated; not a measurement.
{"formula": "CaSnF6", "space_group": "P312", "property": "spin–orbit splittings at the band edges", "method": {"name": "r²SCAN with spin–orbit coupling", "program": "dft", "known_error": "In our tests on 11 semiconductors with no atom heavier than tellurium, r²SCAN's split-off energies were typically 5% under the measured ones (in Carrier and Wei, arXiv:cond-mat/0403409), while its gaps are usually too narrow, and its spin splittings have had only one test against measurement (Sakano et al., arXiv:1205.3005)."}, "notes": ["The bands, and so the gap, were made self-consistent with spin–orbit coupling, with no atom moved.", "Coordinates of k are in the reciprocal axes of the conventional cell.", "The remaining notes are on the crystal's structure and ground state.", "The gap of a halide in r²SCAN is typically 25 to 35% too narrow, by our tests."], "caution": "The crystal's structure or ground state is in some doubt; see the notes after the results.", "structure": {"cell": {"a": 5.251, "c": 5.105}, "sites": [["Ca", "1a", 0, 0, 0], ["Sn", "1d", "1/3", "2/3", 0.5], ["F", "6l", 0.037, 0.3576, 0.2713]], "relaxed_in": "r²SCAN", "starting_structure": "a calculated one from the Alexandria database"}, "values": {"r²SCAN_gap_without_the_coupling_eV": 6.57, "r²SCAN_gap_with_the_coupling_eV": 6.56, "valence_top_at": "near k = (0, 0, 0.38)", "conduction_bottom_at": "Γ", "valence_spin_splitting_meV": 17, "valence_spin_splitting_coefficient_α_eV_Å": 0.06, "conduction_spin_splitting_meV": 0, "conduction_spin_splitting_coefficient_α_eV_Å": "under 0.05"}, "ground_state": {"method": "r²SCAN", "program": "dft", "energy_above_hull_meV_per_atom": 7, "magnetic_order": "none"}, "notes_on_the_results": {"notes": ["Without the coupling, neither edge is a threefold level that lies clear of the other bands, so no split-off energy is given.", "Spins at the valence edge: the band's two branches lie 17 meV apart. The edge lies 0.154 Å⁻¹ from A, where time reversal makes them meet, and 5.5 meV higher than the band there. Near A they part by 2αk, with a linear coefficient α of 0.06 eV Å along [0 0 1] and next to nothing across it. The spins keep mostly to one axis, along [0 0 1]. Their component along it makes up 100% of their squared length, with each direction of k weighted by its splitting squared. Rashba's pattern makes up 0% of the spins' squared length, with the same weights.", "Spins at the conduction edge: the band's two branches lie within 1 meV of each other. Near Γ they have no splitting that is linear in k, or one with a coefficient under 0.05 eV Å.", "The remaining notes are on the crystal's structure and ground state.", "The crystal lies 7 meV per atom above another structure of this formula, one from the Materials Project in space group R-3."]}, "run_times": {"this_property": ["r²SCAN+SOC single point with band energies (8 atoms, 96 k-points, with a search for the band edges over many further k-points): 14 s on 16 vCPUs (AMD EPYC)."]}}